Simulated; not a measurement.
{"formula": "ZrP2S6", "space_group": "Fdd2", "property": "electronic permittivity and Born charges", "method": {"name": "HSE06 perturbation theory, with the ions held, on the structure from r²SCAN+rVV10", "program": "dft", "known_error": "In our tests of HSE06 on 19 crystals without moments, the electronic permittivity was typically 2% from the measured one, and at worst 35% too low."}, "notes": ["The indices and the reflectance, at normal incidence, hold well below the gap and above the vibrations, and the polarisability is by Clausius and Mossotti's relation. A single permittivity is a mean over directions, and the single index and the reflectance follow from the mean electronic permittivity. The principal indices are listed lowest first, and the birefringence is their spread.", "Tensors have x along a and y in the plane of a and b, and a Born tensor is that of the atom at its site's listed position, with a row for each direction of the field. An element's sites are numbered in the structure's order.", "The structure's stability wasn't tested in HSE06.", "The remaining notes are on the crystal's structure and ground state.", "The gap in r²SCAN+rVV10 is typically 20 to 30% too narrow, by our tests."], "caution": "The crystal's structure or ground state is in some doubt; see the notes after the results.", "structure": {"cell": {"a": 7.651, "b": 11.427, "c": 21.806}, "sites": [["Zr", "8a", 0, 0, 0], ["P", "16b", 0.1116, 0.062, 0.1613], ["S", "16b", 0.0148, 0.2229, 0.9844], ["S", "16b", 0.006, 0.224, 0.1696], ["S", "16b", 0.0116, 0.2762, 0.3316]], "relaxed_in": "r²SCAN+rVV10", "starting_structure": "a guess, made by putting other elements into another crystal's structure, and relaxing or resizing it with learned potentials"}, "values": {"electronic_permittivity": 4.67, "refractive_index": 2.16, "principal_refractive_indices": [1.975, 2.143, 2.349], "birefringence": 0.374, "reflectance_below_the_gap": 0.135, "electronic_polarisability_Å3_per_formula_unit": 31.3, "electronic_permittivity_tensor": [[3.9, 0, 0], [0, 4.59, 0], [0, 0, 5.52]], "born_charges_e": [{"site": "Zr", "mean": 4.33, "tensor": [[3.15, -1.19, 0], [-0.84, 4.25, 0], [0, 0, 5.58]]}, {"site": "P", "mean": 2.14, "tensor": [[1.11, 0.51, 0.88], [0.3, 2.03, 1.18], [-0.66, 1.15, 3.29]]}, {"site": "S1", "mean": -1.35, "tensor": [[-0.82, 0.47, -0.73], [0.44, -1.77, 0.57], [-0.59, 0.6, -1.45]]}, {"site": "S2", "mean": -1.36, "tensor": [[-0.91, -0.52, -0.67], [-0.36, -1.72, -0.78], [-0.46, -0.82, -1.46]]}, {"site": "S3", "mean": -1.6, "tensor": [[-0.95, 0.19, 0.35], [0.33, -0.67, -0.42], [0.41, -0.48, -3.17]]}]}, "ground_state": {"method": "r²SCAN+rVV10", "program": "dft", "energy_above_hull_meV_per_atom": 16, "magnetic_order": "none"}, "notes_on_the_results": {"notes": ["The remaining notes are on the crystal's structure and ground state.", "The crystal lies 16 meV per atom above another structure of this formula, one from the Materials Project in space group P4_2/m."]}, "run_times": {"this_property": ["HSE06 single point (18 atoms, 15 k-points): 16 s on 16 vCPUs (AMD EPYC).", "HSE06 DFPT permittivity and Born charges with their ground state (18 atoms, 15 k-points, further k-points of its own for the field's response): 69 s on 32 vCPUs (Intel Xeon).", "Together these used 41 vCPU-minutes."]}}